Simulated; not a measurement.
{"formula": "TlGd(SeO4)2", "space_group": "P-3m1", "property": "band gap", "method": {"name": "HSE06, without phonons or spin–orbit coupling, but for the values that name the coupling", "program": "dft", "known_error": "In our tests on crystals other than halides to which it gave 4 to 6 eV, HSE06 missed 14 measured band gaps by 0.4 eV on average, nearly always too narrow, and 28 edges of absorption by as much, either way."}, "notes": ["The least direct gap is taken within one spin.", "That is with the moments along c, and is only an estimate, since a magnet's band edges may be other states in the two methods.", "The remaining notes are on the crystal's structure and ground state.", "r²SCAN can choose the wrong magnetic order, or give one to a crystal that really has none."], "caution": "The crystal's structure or ground state is in some doubt; see the notes after the results.", "values": {"band_gap_eV": 5.54, "gap_type": "between opposite spins", "valence_top_at": "H", "conduction_bottom_at": "A", "least_direct_gap_eV": 5.9, "least_direct_gap_at": "L", "band_gap_with_spin_orbit_eV": 5.47}, "structure": {"cell": {"a": 5.717, "c": 7.927}, "sites": [["Tl", "1a", 0, 0, 0], ["Gd", "1b", 0, 0, 0.5], ["Se", "2d", "1/3", "2/3", 0.2448], ["O", "2d", "1/3", "2/3", 0.0415], ["O", "6i", 0.178, 0.822, 0.3204]], "relaxed_in": "r²SCAN", "starting_structure": "a calculated one from the Open Quantum Materials Database"}, "ground_state": {"method": "r²SCAN", "program": "dft", "energy_above_hull_meV_per_atom": 3, "band_gap_eV": 4.69, "band_gap_with_spin_orbit_eV": 4.62, "magnetic_order": "ferromagnetic", "kind_of_order_is_decided_in_this_method": false}, "notes_on_the_results": {"notes": ["The valence top is in the minority spin, and the conduction bottom in the other.", "The gap with spin–orbit coupling is HSE06's, less the 0.07 eV that the coupling takes from the gap in r²SCAN on this structure.", "The remaining notes are on the crystal's structure and ground state.", "The magnetic order is undecided, since the lowest states are too close to rank with confidence.", "The gap depends on the order: in r²SCAN and on the same k-points, another state, with opposed spins and no net moment, has a gap that is 0.10 eV wider."]}, "run_times": {"this_property": ["HSE06 single point with band energies (12 atoms, 36 k-points, bands at 3 k-points, spin-polarised): 26 s on 16 vCPUs (AMD EPYC)."]}}